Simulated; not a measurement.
{"formula": "C8H4MnO4", "space_group": "P2/c", "property": "phonon spectrum", "method": {"name": "harmonic phonons by finite displacements in r²SCAN+rVV10", "program": "The DFT code for the forces and phonopy 4.13 for the interpolation, with our own scripts for the force constants and sums", "known_error": "In our tests of r²SCAN on magnetic insulators, mostly with a U, the highest optical frequency at Γ, without any longitudinal shift, was typically 1% from the measured one and at worst 35% (17 crystals), and the entropy, which lacks the spins' part, up to 22% too low (4)."}, "notes": ["The force constants are from frozen waves at 8 distinct wavevectors, on a superlattice that is at least 9 Å across.", "The LO–TO splitting is from Born charges and ε∞ found by perturbation theory with PBEsol+U, on the crystal as relaxed in PBEsol+U, with a U of 3.9 eV on Mn, so the longitudinal modes and the highest frequency are less sure than the rest.", "The sums over the modes are given whether or not the crystal survives to each temperature, and leave out anharmonicity, thermal expansion and the spins' part.", "An instability between the calculated wavevectors could be missed, as could a weak one to a uniform strain.", "The Debye temperature is that of a Debye spectrum with the same mean frequency, and can lie far from the usual one, which rests on the sound waves.", "The dispersion's lines are in the reciprocal axes of the conventional cell, and run from Γ up to the wave that doubles the primitive cell. A point with * is interpolated, which is least sure for the lowest branches, and can make a real mode imaginary. At ζ = 0 the longitudinal modes have their shift for that direction. On a superlattice under 10 Å across, a low mode with * can be off by half or more, as one was in our test of HfVGe. Only the lowest and the highest modes are listed, and … stands for the rest.", "Wavevectors q are in the reciprocal axes of the conventional cell.", "The remaining notes are on the crystal's structure and ground state.", "Without a U, the gap in r²SCAN+rVV10 of a compound with moments on an open d shell can be several times too narrow.", "r²SCAN+rVV10 can choose the wrong magnetic order, or give one to a crystal that really has none."], "caution": "Some of these results are doubtful; see the notes after them.", "values": {"has_imaginary_modes": null, "highest_frequency_cm-1": 3204, "optical_frequencies_at_gamma_cm-1": [27, 48, 83, 86, 101, 136, 147, 155, 162, 163, 176, 178, 179, 186, 191, 192, 208, 209, 211, 249, 256, 269, 290, 293, 304, 334, 361, 370, 402, 426, 426, 434, 435, 484, 486, 557, 559, 605, 606, 654, 660, 698, 701, 716, 718, 731, 736, 806, 807, 826, 830, 831, 834, 862, 864, 908, 922, 972, 975, 997, 1007, 1071, 1081, 1101, 1115, 1160, 1169, 1172, 1175, 1181, 1218, 1279, 1282, 1359, 1366, 1368, 1372, 1389, 1427, 1454, 1474, 1498, 1502, 1536, 1542, 1546, 1556, 1610, 1611, 1622, 1628, 3171, 3173, 3178, 3180, 3189, 3189, 3202, 3204], "frequencies_at_zone_boundary_cm-1": {"q = (0, 1/2, 0)": [11, 26, 29, 34, 47, 59, 88, 128, 136, 140, 140, 161, 171, 172, 176, 179, 187, 192, 192, 208, 210, 216, 242, 264, 265, 291, 292, 306, 335, 362, 380, 395, 426, 427, 436, 437, 484, 488, 555, 561, 605, 606, 656, 659, 698, 701, 717, 717, 730, 738, 805, 807, 828, 831, 831, 834, 860, 867, 908, 922, 972, 975, 997, 1007, 1071, 1081, 1101, 1114, 1163, 1166, 1173, 1174, 1181, 1218, 1279, 1282, 1360, 1366, 1367, 1371, 1424, 1426, 1454, 1475, 1498, 1503, 1534, 1543, 1545, 1563, 1610, 1611, 1622, 1628, 3171, 3173, 3178, 3180, 3189, 3189, 3202, 3204], "q = (1/2, 1/2, 0)": [22, 55, 74, 78, 85, 98, 106, 114, 125, 138, 138, 159, 164, 167, 169, 178, 181, 196, 196, 197, 200, 222, 227, 236, 283, 285, 305, 315, 338, 371, 387, 393, 421, 422, 443, 444, 484, 486, 554, 557, 605, 612, 651, 654, 706, 707, 707, 709, 734, 759, 813, 814, 815, 822, 826, 827, 866, 869, 900, 905, 985, 986, 993, 995, 1071, 1078, 1102, 1116, 1163, 1168, 1170, 1173, 1181, 1216, 1282, 1286, 1363, 1363, 1371, 1372, 1381, 1388, 1456, 1477, 1498, 1504, 1540, 1562, 1567, 1602, 1614, 1622, 1629, 1656, 3174, 3174, 3176, 3177, 3190, 3191, 3202, 3202], "q = (1/2, 0, 0)": [25, 67, 67, 71, 85, 98, 113, 114, 127, 127, 147, 160, 162, 168, 171, 176, 181, 184, 197, 197, 199, 227, 233, 237, 284, 287, 303, 314, 338, 371, 378, 401, 421, 422, 443, 444, 485, 485, 551, 560, 605, 612, 650, 655, 706, 707, 708, 708, 734, 759, 813, 814, 816, 822, 826, 827, 868, 868, 900, 905, 985, 986, 993, 995, 1072, 1078, 1102, 1115, 1165, 1169, 1170, 1171, 1181, 1216, 1283, 1286, 1363, 1363, 1370, 1372, 1381, 1388, 1456, 1476, 1499, 1504, 1541, 1561, 1568, 1600, 1614, 1623, 1628, 1657, 3174, 3174, 3176, 3177, 3190, 3191, 3202, 3202], "q = (0, 1/2, 1/2)": [54, 54, 73, 73, 98, 98, 117, 117, 122, 122, 139, 139, 145, 145, 171, 171, 181, 181, 199, 199, 206, 206, 250, 250, 295, 295, 301, 301, 363, 363, 386, 386, 429, 429, 444, 444, 482, 482, 554, 554, 609, 609, 654, 654, 708, 708, 710, 710, 743, 743, 813, 813, 821, 821, 828, 828, 869, 869, 905, 905, 987, 987, 996, 996, 1075, 1075, 1109, 1109, 1166, 1166, 1172, 1172, 1198, 1198, 1284, 1284, 1366, 1366, 1372, 1372, 1397, 1397, 1466, 1466, 1500, 1500, 1535, 1535, 1556, 1556, 1610, 1610, 1625, 1625, 3174, 3174, 3176, 3176, 3190, 3190, 3202, 3202], "q = (1/2, 0, 1/2)": [54, 54, 87, 87, 109, 109, 110, 110, 126, 126, 140, 140, 171, 171, 180, 180, 194, 194, 206, 206, 221, 221, 242, 242, 272, 272, 295, 295, 352, 352, 390, 390, 425, 425, 428, 428, 484, 484, 556, 556, 609, 609, 655, 655, 700, 700, 716, 716, 741, 741, 811, 811, 828, 828, 829, 829, 863, 863, 915, 915, 973, 973, 1001, 1001, 1075, 1075, 1108, 1108, 1163, 1163, 1173, 1173, 1200, 1200, 1283, 1283, 1364, 1364, 1366, 1366, 1393, 1393, 1466, 1466, 1501, 1501, 1548, 1548, 1600, 1600, 1614, 1614, 1630, 1630, 3172, 3172, 3179, 3179, 3190, 3190, 3202, 3202], "q = (1/2, 1/2, 1/2)": [59, 59, 76, 76, 108, 108, 114, 114, 127, 127, 144, 144, 170, 170, 181, 181, 196, 196, 206, 206, 218, 218, 242, 242, 272, 272, 295, 295, 352, 352, 390, 390, 426, 426, 428, 428, 484, 484, 556, 556, 609, 609, 655, 655, 701, 701, 716, 716, 741, 741, 811, 811, 828, 828, 829, 829, 863, 863, 915, 915, 973, 973, 1001, 1001, 1075, 1075, 1108, 1108, 1162, 1162, 1174, 1174, 1200, 1200, 1283, 1283, 1364, 1364, 1365, 1365, 1393, 1393, 1467, 1467, 1501, 1501, 1548, 1548, 1599, 1599, 1614, 1614, 1630, 1630, 3172, 3172, 3179, 3179, 3190, 3190, 3202, 3202], "q = (0, 0, 1/2)": [61, 61, 72, 72, 104, 104, 115, 115, 121, 121, 135, 135, 142, 142, 170, 170, 181, 181, 200, 200, 208, 208, 251, 251, 295, 295, 301, 301, 363, 363, 387, 387, 428, 428, 444, 444, 482, 482, 554, 554, 609, 609, 654, 654, 707, 707, 710, 710, 743, 743, 813, 813, 821, 821, 828, 828, 869, 869, 905, 905, 987, 987, 996, 996, 1075, 1075, 1110, 1110, 1164, 1164, 1173, 1173, 1198, 1198, 1284, 1284, 1366, 1366, 1372, 1372, 1397, 1397, 1466, 1466, 1500, 1500, 1535, 1535, 1556, 1556, 1610, 1610, 1625, 1625, 3174, 3174, 3176, 3176, 3190, 3190, 3202, 3202]}, "dispersion_cm-1": {"(ζ, 0, 0)": {"ζ = 0": [0, 0, 0, 27, 48, 84, 86, 101, 136, 147, 155, 163, 163, 176, 178, 179, 186, "…", 3180, 3189, 3189, 3202, 3204], "ζ = 1/4*": [24, 51, 62, 66, 92, 105, 112, 123, 124, 135, 137, 155, 158, 161, 171, "…", 3179, 3190, 3190, 3202, 3203], "ζ = 1/2": [25, 67, 67, 71, 85, 98, 113, 114, 127, 127, 147, 160, 162, 168, 171, 176, "…", 3177, 3190, 3191, 3202, 3202]}, "(0, ζ, 0)": {"ζ = 0": [0, 0, 0, 27, 48, 83, 86, 101, 136, 147, 155, 162, 163, 176, 178, 179, 186, "…", 3180, 3189, 3189, 3202, 3204], "ζ = 1/4*": [8, 20, 22, 26, 48, 69, 88, 113, 136, 144, 151, 158, 169, 175, 177, "…", 3180, 3189, 3189, 3202, 3204], "ζ = 1/2": [11, 26, 29, 34, 47, 59, 88, 128, 136, 140, 141, 161, 171, 172, 176, "…", 3180, 3189, 3189, 3202, 3204]}, "(0, 0, ζ)": {"ζ = 0": [0, 0, 0, 28, 48, 86, 87, 101, 136, 147, 155, 163, 173, 176, 178, 179, 186, "…", 3180, 3189, 3189, 3202, 3204], "ζ = 1/4*": [39, 41, 50, 56, 76, 99, 100, 117, 124, 130, 140, 144, 153, 163, 174, "…", 3179, 3189, 3190, 3202, 3203], "ζ = 1/2": [61, 61, 72, 72, 104, 104, 115, 115, 121, 121, 135, 135, 142, 142, 170, 170, 181, 181, 200, 200, 208, 208, 251, 251, 295, 295, 301, 301, 363, 363, "…", 1625, 1625, 3174, 3174, 3176, 3176, 3190, 3190, 3202, 3202]}}, "density_of_states": {"bin_width_cm-1": 200, "percent_of_modes": [19, 13, 8, 10, 13, 9, 8, 8, 4, 0, 0, 0, 0, 0, 0, 6, 2]}, "mean_frequency_cm-1": 938, "mean_frequency_by_element_cm-1": {"Mn": 193, "H": 1660, "C": 886, "O": 507}, "debye_temperature_of_the_mean_frequency_K": 1800, "widest_gap_cm-1": 1514, "branch_groups": [{"branches": 28, "range_cm-1": [0, 323], "kinetic_energy_percent": {"O": 39, "C": 37, "Mn": 20}}, {"branches": 4, "range_cm-1": [334, 402], "kinetic_energy_percent": {"O": 66, "C": 26}}, {"branches": 4, "range_cm-1": [421, 445], "kinetic_energy_percent": {"C": 59, "O": 27, "H": 13}}, {"branches": 2, "range_cm-1": [480, 488], "kinetic_energy_percent": {"O": 59, "C": 35}}, {"branches": 2, "range_cm-1": [551, 561], "kinetic_energy_percent": {"C": 53, "O": 37}}, {"branches": 2, "range_cm-1": [604, 612], "kinetic_energy_percent": {"C": 54, "O": 35, "H": 10}}, {"branches": 2, "range_cm-1": [650, 660], "kinetic_energy_percent": {"C": 83}}, {"branches": 4, "range_cm-1": [698, 718], "kinetic_energy_percent": {"C": 67, "O": 24}}, {"branches": 2, "range_cm-1": [730, 759], "kinetic_energy_percent": {"H": 54, "C": 36}}, {"branches": 6, "range_cm-1": [805, 834], "kinetic_energy_percent": {"C": 61, "O": 25, "H": 14}}, {"branches": 2, "range_cm-1": [860, 870], "kinetic_energy_percent": {"C": 58, "O": 37}}, {"branches": 2, "range_cm-1": [900, 922], "kinetic_energy_percent": {"H": 62, "C": 37}}, {"branches": 2, "range_cm-1": [972, 987], "kinetic_energy_percent": {"H": 70, "C": 29}}, {"branches": 2, "range_cm-1": [993, 1007], "kinetic_energy_percent": {"H": 75, "C": 25}}, {"branches": 2, "range_cm-1": [1071, 1081], "kinetic_energy_percent": {"C": 65, "H": 33}}, {"branches": 2, "range_cm-1": [1101, 1116], "kinetic_energy_percent": {"C": 69, "H": 20, "O": 11}}, {"branches": 6, "range_cm-1": [1160, 1218], "kinetic_energy_percent": {"H": 55, "C": 36}}, {"branches": 2, "range_cm-1": [1279, 1286], "kinetic_energy_percent": {"H": 62, "C": 36}}, {"branches": 4, "range_cm-1": [1359, 1373], "kinetic_energy_percent": {"C": 83, "O": 14}}, {"branches": 2, "range_cm-1": [1381, 1427], "kinetic_energy_percent": {"C": 66, "O": 30}}, {"branches": 2, "range_cm-1": [1454, 1477], "kinetic_energy_percent": {"C": 57, "H": 41}}, {"branches": 2, "range_cm-1": [1498, 1504], "kinetic_energy_percent": {"C": 67, "H": 32}}, {"branches": 8, "range_cm-1": [1530, 1657], "kinetic_energy_percent": {"C": 80, "O": 14}}, {"branches": 4, "range_cm-1": [3171, 3180], "kinetic_energy_percent": {"H": 92}}, {"branches": 2, "range_cm-1": [3189, 3191], "kinetic_energy_percent": {"H": 92}}, {"branches": 2, "range_cm-1": [3201, 3204], "kinetic_energy_percent": {"H": 91}}], "zero_point_energy_meV_per_atom": 174.5, "vibrational_free_energy_meV_per_atom": {"50 K": 174, "100 K": 173, "200 K": 167, "298 K": 158, "600 K": 106, "1000 K": -3}, "vibrational_entropy_J_per_K_mol_atoms": {"50 K": 1.1, "100 K": 3.3, "200 K": 7.6, "298 K": 11.4, "600 K": 21.2, "1000 K": 30.9}, "isochoric_heat_capacity_J_per_K_mol_atoms": {"50 K": 2.0, "100 K": 4.6, "200 K": 8.1, "298 K": 10.9, "600 K": 17.1, "1000 K": 20.7}, "isochoric_specific_heat_at_298_K_J_per_g_K": 0.849, "mean_on_site_force_constant_N_per_m": {"Mn": 149, "H": 230, "C": 792, "O": 405}, "rms_displacement_along_one_axis_at_298_K_Å": null, "rms_displacement_along_one_axis_at_0_K_Å": null, "rms_displacement_by_axis_at_298_K_Å": null}, "structure": {"cell": {"a": 4.643, "b": 13.312, "c": 6.166, "beta": 114.97}, "sites": [["Mn", "2e", 0, 0.0548, 0.25], ["H", "4g", 0.2707, 0.492, 0.9076], ["H", "4g", 0.4499, 0.3292, 0.4378], ["C", "4g", 0.1541, 0.4211, 0.8384], ["C", "4g", 0.1568, 0.239, 0.8396], ["C", "4g", 0.3082, 0.3308, 0.9252], ["C", "4g", 0.3441, 0.1477, 0.9603], ["O", "4g", 0.2015, 0.0697, 0.9876], ["O", "4g", 0.3598, 0.1547, 0.4576]], "relaxed_in": "r²SCAN+rVV10", "starting_structure": "a measured one from the Crystallography Open Database"}, "ground_state": {"method": "r²SCAN+rVV10", "program": "dft", "energy_above_hull_meV_per_atom": 187, "magnetic_order": "antiferromagnetic"}, "notes_on_the_results": {"notes": ["The mode of 11 cm⁻¹ at q = (0, 1/2, 0) is within the calculation's noise of zero, and so might be imaginary.", "The optical frequencies at Γ are without the shift of the longitudinal modes, which takes none above the highest.", "The zone's boundary is listed only where a wave doubles the cell. The softest mode there has 42% of its kinetic energy on O, 34% on Mn and 24% on C, and moves the atoms mostly along c.", "A mode at Γ or on the zone's boundary is too soft, beside the calculation's noise, to be sure of its frequency or that it's real, so the displacements are unsettled and may be far off, and the sums at 50 to 200 K are less sure than the rest.", "The forces are those of its calculated antiferromagnetic order at 0 K."]}, "run_times": {"this_property": ["r²SCAN+rVV10 single point, 238 runs (spin-polarised): from 32 s (68 atoms, 40 k-points) to 2.5 min (136 atoms, 20 k-points) on 16 vCPUs, summing to 6.0 h.", "PBEsol+U single point (68 atoms, 20 k-points, spin-polarised): 14 s on 16 vCPUs (AMD EPYC).", "PBEsol+U relaxation, 3 runs (68 atoms, spin-polarised): from 16 s (12 k-points, 2 steps) to 49 s (20 k-points, 15 steps) on 16 vCPUs (AMD EPYC), summing to 94 s.", "PBEsol+U single point with band energies, 2 runs (68 atoms, 60 k-points, spin-polarised): 50 s (bands at 35 k-points) and 73 s (bands at 80 k-points) on 16 vCPUs (AMD EPYC).", "PBEsol+U DFPT permittivity and Born charges with their ground state (68 atoms, 24 k-points, further k-points of its own for the field's response, spin-polarised): 81 s on 16 vCPUs (AMD EPYC).", "phonopy, phonon spectrum and thermal properties from given force constants (34 atoms): 16 s on 4 vCPUs (AMD EPYC).", "phonopy, phonon density of states from given force constants (34 atoms): 6 s on 4 vCPUs (AMD EPYC).", "phonopy, phonon dispersion from given force constants (34 atoms): 3 s on 4 vCPUs (AMD EPYC).", "Together these used 98 vCPU-hours."]}}